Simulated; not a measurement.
{"molecule": "Zr(NMe2)(OH)2", "what": "The cross section and rate for the ionisation of (dimethylamido)dihydroxozirconium by electrons, with its polarisability, in the gas", "formula": "C2H8NO2Zr", "ligands": {"NMe2": "dimethylamido", "OH": "hydroxo"}, "about": "Each species is calculated as one molecule in vacuum, in its lowest form found. Molecules are chosen to fill series, and some have never been made.", "series": ["The ions of M(NMe2)(OH)2, in the gas", "The ions of Zr(OH)2X, in the gas", "The ions of Zr(NMe2)X2, in the gas", "The ions of Zr(NMe2)ₙ(OH)2, in the gas", "The ions of Zr(NMe2)₃₋ₙ(OH)ₙ, in the gas", "The ions of Zr(NMe2)(OH)ₙ, in the gas"], "method": {"structure": "The lowest form found of the neutral, a doublet, from starts that the learned potential OrbMol-v2 proposed. It was relaxed in ωB97X-D3(BJ), in PySCF.", "cross_section": "The binary-encounter-Bethe (BEB) model of Kim and Rudd (Phys. Rev. A 50, 3954), a formula with no fitted constant, on the binding and kinetic energies of Hartree–Fock orbitals from PySCF 2.15.1. Those are in def2-TZVP. The level with the largest share (100%) of the orbital that ωB97X-D3(BJ)'s ion lacks is moved to ωB97M-V's vertical ionisation energy, as is any that lies above that, and the others keep Hartree–Fock's energies, which are often too deep. The rates depend strongly on those levels, so they're rougher than the peak. It's the total over all the ions that a collision gives, but leaves out excitation followed by autoionisation. Orbitals of like energies are listed together. Atoms beyond Ne have that basis uncontracted, and SBKJC core potentials, after Huo and Kim (Chem. Phys. Lett. 319, 576). Ionisation from those cores is left out.", "on_G₀W₀'s_levels": "The same sum, on ωB97X-D3(BJ)'s orbitals in that basis, with their binding energies from PySCF's G₀W₀ (density-fitted, by analytic continuation), and with no level moved. Each estimates a band of the photoelectron spectrum, without spin–orbit coupling, though beyond about 20 eV a real band often breaks up into satellites. Levels that DFT puts deeper than 40 eV only keep DFT's energies, and are marked so. A level's make-up is Löwdin's, in the free atoms' orbitals. Each spin has levels of its own, which only roughly stand for the ion's multiplets.", "dipole_and_polarisability": "ωB97M-V without its VV10 term, in PySCF, with all electrons in x2c-TZVPPall and diffuse functions. The polarisability is the electronic part alone, from the dipole in small static fields."}, "checks_against_measurements": ["On 1 measured peak cross section of a transition metal's compound, BEB on Hartree–Fock's levels is off by 0.30 Å² (2.0%), but that is too few to judge. BEB on G₀W₀'s levels is off by 9.7%.", "The rates, and the cross sections away from the peak, aren't checked.", "On 23 measured first photoelectron bands of transition metals' compounds (mostly closed shells), G₀W₀ is off by a mean of 0.25 eV (2.6%) and at most 0.7 eV, which passes the limit of 5% that was set beforehand. Their deeper levels aren't checked.", "On 16 measured polarisabilities (of hydrides, halides, three metallocenes and OsO4), ωB97M-V is off by a mean of 0.31 Å³ (3.6%), which passes the limit of 6% that was set beforehand, as do its trends. It had no case like this one, so this counts as unchecked."], "vertical_ionisation_energy_eV": {"ωB97M-V": 5.96, "PBE0-D3(BJ)": 5.98, "r²SCAN-D4": 5.97, "B2GP-PLYP-D3(BJ)": 5.92, "CCSD(T)": 5.98}, "Hartree–Fock_orbitals_[binding_eV,kinetic_eV,electrons]": [[7.0, 26.9, 1, "moved to the ionisation energy"], [9.0, 37.8, 1], [9.3, 39.7, 1], [11.8, 47.4, 2], [13.0, 56.5, 2], [13.4, 53.3, 6], [13.7, 37.3, 2], [14.4, 27.3, 2], [16.0, 34.5, 2], [16.5, 25.9, 2], [16.7, 29.5, 2], [17.3, 56.6, 2], [18.4, 52.3, 2], [22.1, 40.1, 2], [25.6, 36.7, 2], [31.5, 47.3, 2], [33.8, 72.9, 2], [34.6, 73.3, 2], [39.5, 42.0, 1], [41.2, 41.1, 4], [41.9, 42.1, 1], [68.0, 27.6, 2], [305.9, 436.0, 4], [422.3, 601.9, 2], [558.5, 794.4, 4]], "BEB_cross_section_Å²": {"8 eV": 0.521, "10 eV": 1.08, "12 eV": 1.73, "15 eV": 3.12, "20 eV": 6.3, "30 eV": 11.0, "50 eV": 15.0, "70 eV": 16.1, "100 eV": 15.9, "200 eV": 12.9, "500 eV": 7.71, "1000 eV": 4.71}, "its_peak": {"eV": 78, "Å²": 16.1}, "BEB_rate_coefficient_for_Maxwellian_electrons_m³_per_s": {"kT = 2 eV": {"value": 1.4e-15, "with_the_methods'_highest_and_lowest_ionisation_energies": [1.3e-15, 1.4e-15]}, "kT = 3 eV": {"value": 6.1e-15, "with_the_methods'_highest_and_lowest_ionisation_energies": [6.1e-15, 6.2e-15]}, "kT = 5 eV": {"value": 2.7e-14, "with_the_methods'_highest_and_lowest_ionisation_energies": [2.7e-14, 2.8e-14]}, "kT = 10 eV": {"value": 1.2e-13, "with_the_methods'_highest_and_lowest_ionisation_energies": [1.2e-13, 1.2e-13]}}, "on_G₀W₀'s_levels": {"G₀W₀_levels_[binding_eV,kinetic_eV,electrons,make-up]": [[6.0, 26.1, 1, "64% Zr 4d, 34% Zr 5s"], [8.4, 39.9, 2, "64% N 2p"], [10.7, 52.2, 2, "36% O 2p, 32% N 2p"], [11.4, 57.4, 2, "94% O 2p"], [11.8, 56.2, 4, "87% O 2p"], [12.0, 49.7, 2, "56% O 2p"], [13.0, 34.7, 2, "51% C 2p, 32% H 1s"], [13.7, 28.0, 2, "59% C 2p, 38% H 1s"], [14.9, 37.5, 2, "44% C 2p, 26% N 2p"], [15.3, 26.2, 2, "52% C 2p, 26% H 1s"], [15.5, 30.1, 2, "48% C 2p, 24% H 1s"], [15.8, 57.0, 2, "63% O 2p"], [16.8, 53.3, 2, "67% O 2p"], [19.7, 41.2, 2, "32% H 1s, 22% C 2p"], [22.7, 38.0, 2, "48% C 2s, 31% H 1s"], [26.9, 48.0, 2, "40% N 2s, 27% C 2s"], [29.4, 74.5, 4, "71% O 2s"], [35.4, 41.5, 1, "99% Zr 4p"], [36.4, 40.6, 4, "94% Zr 4p"], [37.0, 40.9, 1, "89% Zr 4p"], [59.9, 27.7, 2, "97% Zr 4s", "DFT's"], [280.0, 435.5, 4, "99% C 1s", "DFT's"], [391.3, 601.4, 2, "100% N 1s", "DFT's"], [522.2, 793.8, 4, "100% O 1s", "DFT's"]], "BEB_cross_section_Å²": {"8 eV": 0.527, "10 eV": 1.25, "12 eV": 2.11, "15 eV": 4.17, "20 eV": 8.04, "30 eV": 13.3, "50 eV": 17.6, "70 eV": 18.6, "100 eV": 18.2, "200 eV": 14.6, "500 eV": 8.66, "1000 eV": 5.27}, "its_peak": {"eV": 74, "Å²": 18.6}, "BEB_rate_coefficient_for_Maxwellian_electrons_m³_per_s": {"kT = 2 eV": 1.6e-15, "kT = 3 eV": 7.5e-15, "kT = 5 eV": 3.4e-14, "kT = 10 eV": 1.4e-13}, "agreement": "Its first level, at 5.97 eV, is within 1% of ωB97M-V's vertical ionisation energy. Its peak is 15% above that on Hartree–Fock's levels, and its rate at kT = 3 eV is 23% above theirs."}, "in_ωB97M-V": {"dipole_moment_D": 0.68, "mean_polarisability_Å³": 14.7}, "atoms_in_ωB97X-D3(BJ)_Å": "Zr 0.000 0.000 0.000; C -1.156 -1.975 -2.056; N -0.697 -0.622 -1.799; C -0.794 0.238 -2.964; H -0.564 -2.461 -2.855; H -1.064 -2.592 -1.148; H -2.218 -1.992 -2.369; H -0.435 1.253 -2.726; H -1.839 0.325 -3.320; H -0.185 -0.146 -3.806; O 0.550 1.865 0.077; H 0.873 2.717 0.362; O 0.018 -1.361 1.389; H 0.126 -1.833 2.213", "run_times": ["ωB97X-D3(BJ) relaxations of a neutral species, with its vibrations, and its single points in four functionals and with spin–orbit coupling, and its ions at that structure, its Hartree–Fock orbitals and its dipole in small fields, in PySCF (14 atoms): 1,320 s on 8 vCPUs (AMD EPYC).", "ωB97X-D3(BJ) single points of a neutral and its cation, with the neutral's Hartree–Fock orbitals and G0W0 levels, in PySCF (14 atoms): 96 s on 4 vCPUs (Intel Xeon)."]}